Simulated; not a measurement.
{"defect": "a vacancy of O", "place": "0.4 Å into the Si₀.₂₅Ge₀.₇₅ from interface 2, relaxed Si₀.₂₅Ge₀.₇₅(001) under SiO₂", "stack": "SiO₂ on relaxed Si₀.₂₅Ge₀.₇₅(001)", "series": ["the O vacancy in a stack of SiO₂ on relaxed Si₀.₂₅Ge₀.₇₅(001), by its depth at interface 2, relaxed Si₀.₂₅Ge₀.₇₅(001) under SiO₂"], "model": "The clean cell has 212 atoms and is 11.2 × 11.2 Å in the plane. It repeats 18 Å of Si₀.₂₅Ge₀.₇₅ and 12 Å of amorphous SiO₂, with no vacuum. In the plane the Si₀.₂₅Ge₀.₇₅ has r²SCAN's lattice constant (a = 5.611 Å). The alloy is ordered, but its atoms that bond to the film's anions are all Si, and those that bear H are Ge. Its band edges are those of a 16-atom cell of another order, which in r²SCAN lay within 0.06 eV (about 10% of the gap) of the mean of six random 64-atom ones. The film is one small, fully bonded network of about 2.2 g/cm³, which stands in for the glass. The channel's atoms with one, two and three bonds to O number 5, 2 and 1 at interface 1, and 4, 3 and 2 at interface 2. The cell has the bonds of a model of SiO₂ on relaxed Si₀.₅Ge₀.₅(001). That is one of 48 networks that were annealed by switching bonds under a model of springs, with four H atoms on chosen sorts of site. The learned potential PET-MAD relaxed the lowest, and r²SCAN chose among eight for a low energy, a clean gap, a small field in the channel and a usual density. The cell was aged until 47 anneals and pushes with PET-MAD proposed nothing that r²SCAN put 0.01 eV lower. r²SCAN then relaxed its atoms and its period. A real interface has many local structures, and this is only one. The alloy's order has two planes of pure Ge and two of half Ge in turn, which a trend with depth will follow.", "method": "Plane-wave PAW DFT in our DFT code, with waves that fade out about a cutoff of 510 eV and end at 561, the one k-point (¼, ¼, ¼) and 0.01 eV of Gaussian smearing. The meta-GGA r²SCAN and the screened hybrid HSE06 each relaxed all the atoms, at a fixed lattice. The learned potential PET-MAD, which knows no charge, relaxed 48 starts near this site and proposed 12 forms. Rough neutral single points, and then the relaxed states' orbitals, suggested which charges could be stable with the Fermi level between about -1.6 and 2.5 eV on HSE06's scale below. No charge past ±4 was tried, nor past ±2 in a cell that differs from the clean one only by an O atom or an added H. r²SCAN relaxed the likeliest forms, and some that were built by rule, with the charge +2, +1, 0, −1 or −2. In each charge that it held, it also relaxed any new form among the lowest two that another learned potential found from those forms and 32 or more distortions. That search had two rounds, whose starts and forms are counted together, repeats included. The second had more and other distortions, and handed up to twice as many forms to r²SCAN. HSE06 relaxed the lowest of them and further starts, with the charge 0. Each charge's lowest state was then solved again, in every functional, with a free spin and a search for lower electronic states. A charge counts only if it stays at the defect. Its periodic images are removed by this study's own solution of Komsa and Pasquarello's model, with a Gaussian charge and a fitted dipole between layers of calculated permittivity, lined up at the far atoms. As a check, HSE06 relaxed each state again in a cell of twice the area, without that search. A layer's band edges are calculated apart, in the same functional on a k-mesh, and lined up by the potential at its inner atoms. They are the bulk material's, and lack a thin layer's confinement, though a monolayer's are those of the lone sheet. A crystal's have r²SCAN's shift from spin–orbit coupling, which nothing else has, and a glass's lie in the tails of its bands. No energy has vibrations or temperature.", "known_errors": "Against 10 measured levels of dangling bonds at Si and SiC under SiO₂, HSE06 was 0.58 eV off on average (28% of the gap). That failed our check, as it did no better between like cases than predicting no change. On Si its +1/0 levels were on average 0.31 eV too low (28%), and its 0/−1 levels 0.13 eV too high (12%). On SiC those of a C adatom over a second-layer C, which may not be the measured centre, were 2.01 eV too high (62%). Against 46 measured levels of main-group defects in bulk crystals, placed in the middle of such stacks' channels, HSE06 gave a value for 43, and was 0.13 eV off on average (7% of the gap). That missed our marks, but beat predicting no change between like cases. Against 24 measured levels of transition metals placed likewise, HSE06 was 0.18 eV off on average (13% of the gap). That passed our check. Against 9 measured levels in insulators, which are less surely assigned, HSE06 gave a value for 7, and was 0.54 eV off on average (8% of the insulator's calculated gap), mostly too low. That missed our marks, but beat predicting no change between like cases. Against 36 measured valence offsets at insulators, HSE06 was 0.73 eV off on average (36% of their size), mostly too low. That missed our marks, but beat predicting no change between like cases. HSE06's isotropic hyperfine couplings were a median of 22% from 9 measured ones. That missed our marks, but beat predicting no change between like cases. This stack's HSE06 barrier for electrons from Si₀.₂₅Ge₀.₇₅ into amorphous SiO₂, as a mean over its interfaces, is 0.81 eV (26%) under one laboratory's measurement. A 4×4 k-mesh moved r²SCAN's formation energies of seven defects by up to 0.03 eV (about 1%) in a stack on Si that is 12 Å wide, and a Si vacancy's by 0.18 eV (about 5%) in one of 11 Å. The search for forms had one round unless the method says two, and it can miss a lower one, above all in a glass. After one round, a harder search put some charge over 0.1 eV lower in r²SCAN in 18 of 70 random defects, by 0.55 eV on average (19% of those formation energies) and up to 1.3. After two, a third round did so in 8 of 50 others, by 0.47 eV on average (23% of those formation energies) and up to 1.0. A state with fewer than two unpaired electrons had our DFT code's light search for lower electronic states, and its standard one lowered none of 180 such states. In 139 defects, VASP's r²SCAN levels on the same structures differed by 0.02 eV on average (0.8% of the first layer's HSE06 gap).", "notes": ["Other charges were tried only in r²SCAN, which gave none that HSE06 took up. This cell can't show a shallow level."], "conventions": "Edges, levels and orbitals count from each functional's own valence edge of Si₀.₂₅Ge₀.₇₅, where that layer comes nearest to the defect. A formation energy has the Fermi level there, and exchanges atoms with O₂ molecules. Atoms keep their numbers in the clean stack. The near atoms' places count from the defect's centre, with z across the layers. Each is at its periodic image nearest that, so a bond may cross the cell's edge. An IAO charge is an atom's charge in our DFT code's intrinsic atomic orbitals.", "the_site_in_the_clean_stack_in_HSE06": {"atoms": [{"atom": "O144", "bonds_angstrom": ["Si 1.635", "Si 1.637"], "bond_angles_degrees": [148.1], "iao_charge": -0.9}], "distances_between_its_neighbours_angstrom": [3.15]}, "band_edges_eV": {"HSE06": {"Si₀.₂₅Ge₀.₇₅": {"valence": 0.0, "conduction": 0.83}, "amorphous SiO₂": {"valence": -4.38, "conduction": 3.09}}, "HISS": {"Si₀.₂₅Ge₀.₇₅": {"valence": 0.0, "conduction": 1.11}, "amorphous SiO₂": {"valence": -4.92, "conduction": 3.62}}, "TASK": {"Si₀.₂₅Ge₀.₇₅": {"valence": 0.0, "conduction": 0.82}, "amorphous SiO₂": {"valence": -4.14, "conduction": 4.36}}, "r²SCAN": {"Si₀.₂₅Ge₀.₇₅": {"valence": 0.0, "conduction": 0.48}, "amorphous SiO₂": {"valence": -3.74, "conduction": 2.62}}, "G₀W₀ from HSE06, in the bulk crystal, on HSE06's scale, with no like correction to the defect's levels": {"known_error": "G₀W₀'s edges aren't shown to be better than the hybrids'. It has no vertex terms or vibrations, its gap of Si is 1.41 eV, or 26% over the 1.12 measured at room temperature, and a start from r²SCAN made seven crystals' gaps 6 to 15% narrower.", "Si₀.₂₅Ge₀.₇₅": {"valence": -0.53, "conduction": 0.48}}}, "lowest held charges as the Fermi level rises through the gap of Si₀.₂₅Ge₀.₇₅": {"HSE06": ["0"], "HISS": ["0"], "TASK": ["0"], "r²SCAN": ["0"]}, "charge_states": [{"charge": "0", "formation_energy_eV": {"HSE06": 4.47, "HISS": 4.85, "r²SCAN": 4.67}, "in_HSE06": {"net_spin_moment_mu_B": 0, "atoms": [{"atom": "Si1", "bonds_angstrom": {"O208": 1.641, "Si10": 2.353, "Ge9": 2.36, "Si8": 2.452}, "bond_angles_degrees": [106.4, 106.4, 106.7, 108.5, 110.6, 118.1], "iao_charge": 0.54, "iao_charge_in_the_clean_stack": 1.06}, {"atom": "Si8", "bonds_angstrom": {"O207": 1.649, "Ge14": 2.38, "Ge11": 2.427, "Si1": 2.452}, "bond_angles_degrees": [102.5, 107.2, 107.8, 110.8, 114.2, 114.4], "iao_charge": 0.57, "iao_charge_in_the_clean_stack": 1.08}], "distances_across_the_defect_angstrom": {"Si1–Si8": 2.45}, "new_bonds_angstrom": {"Si1–Si8": 2.45}, "largest_move_of_a_host_atom_angstrom": {"within 5 Å": 0.59, "beyond": 0.22}, "included_correction_for_periodic_images_eV": 0.0, "near_atoms_angstrom": {"Si1": [0.82, 0.85, 0.44], "Si8": [-0.83, -0.96, 0.54], "O208": [1.2, 1.48, -1.03], "O207": [-1.45, -1.39, -0.93], "O200": [0.76, -1.86, -2.25], "Si10": [2.79, 0.03, 1.43], "Ge9": [-0.07, 2.64, 1.71], "Si136": [-0.8, -2.27, -2.1], "Ge14": [-2.74, -0.11, 1.68], "Ge11": [0.22, -2.86, 1.62], "Si121": [1.06, 1.85, -2.58], "O145": [1.17, 0.47, -3.4], "O110": [3.66, -0.41, 0.09], "Ge22": [-1.43, 1.31, 3.2], "Ge19": [1.7, -1.51, 3.01], "O175": [-0.29, 2.73, -2.82], "Si122": [1.43, -1.11, -3.53]}}, "change of HSE06's formation energy in a cell of twice the area, eV": -0.02}], "to_add_to_HSE06's_formation_energies_eV": {"with O from amorphous SiO₂ that is in equilibrium with the element Si": -4.29}, "charges_tried_and_not_held": {"r²SCAN": {"+2": "a hole lay in the stack's own filled states, wholly or in part", "+1": "a hole lay in the stack's own filled states, wholly or in part", "−1": "an electron lay in the stack's own empty states, wholly or in part", "−2": "an electron lay in the stack's own empty states, wholly or in part"}}, "agreement_of_the_functionals": {"formation_energies_of_one_sign": "1 of 1"}, "run_times": ["r²SCAN relaxation in our DFT code (212 atoms): 55 s on 16 vCPUs (AMD EPYC).", "search of the defect's forms with the learned potential PET-MAD, 2 runs (211 atoms): 199 to 262 s each on 16 vCPUs (Intel Xeon).", "r²SCAN single point with a search for lower states in our DFT code (212 atoms): 140 s on 16 vCPUs (AMD EPYC).", "r²SCAN rough single points on the proposed forms in our DFT code, 2 runs (211 atoms): 44 to 89 s each on 16 vCPUs (AMD EPYC).", "r²SCAN relaxation in our DFT code, 10 runs (211 atoms): 11 to 23 s each on one H100.", "relaxations with a learned potential, and not DFT, 2 runs (211 atoms): 6 to 13 s each on one shared H100.", "r²SCAN single point with a search for lower states in our DFT code (211 atoms): 17 s on one H100.", "HSE06 relaxation in our DFT code (212 atoms): 328 s on 16 vCPUs (AMD EPYC).", "HSE06 single point with a search for lower states in our DFT code (212 atoms): 38 s on one H200.", "HSE06 relaxation in our DFT code, 2 runs (211 to 423 atoms): 15 to 45 s each on one H100.", "HSE06 single point with a search for lower states in our DFT code (211 atoms): 40 s on one H100.", "HISS single point with a search for lower states in our DFT code, 2 runs (211 to 212 atoms): 54 to 64 s each on one H100.", "TASK single point with a search for lower states in our DFT code (211 atoms): 17 s on one H100.", "TASK single point with a search for lower states in our DFT code (212 atoms): 139 s on 16 vCPUs (AMD EPYC).", "HSE06 relaxation in our DFT code (424 atoms): 44 s on one H200."]}